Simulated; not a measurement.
{"formula": "NaAgPuS3", "space_group": "P2_1/m", "property": "Bader charges", "method": {"name": "r²SCAN, with Bader's analysis of the density", "program": "our DFT code", "known_error": "In our tests on over 100 crystals, our DFT code's and VASP's mean charges of an element differed by 0.01 e in the median, and by about 0.3 e at most, in perchlorates, where our DFT code's match a calculation with all the electrons."}, "notes": ["Sites are numbered by element in the order of the structure's list, and are given only where an element's atoms differ by 0.05 e or more.", "A Bader charge is not an oxidation state: in a salt it's usually smaller, and in an alloy it also counts how the atoms share the space.", "Our own script averages the atoms' charges, and gives any maximum of the density on a bond between two like atoms of a non-metal or metalloid to those atoms.", "The values leave out spin–orbit coupling.", "The remaining notes are on the crystal's structure and ground state.", "A partly filled 5f shell has several states in r²SCAN, and a calculation can end in one that is up to 0.1 eV per atom above the lowest, with another gap and another ranking of the magnetic orders.", "r²SCAN puts the filled 5f levels of plutonium too high and the empty ones too low, so the real gap may be much wider than r²SCAN's.", "r²SCAN can choose the wrong magnetic order, or give one to a crystal that really has none."], "caution": "The crystal's structure or ground state is in some doubt; see the notes after the results.", "structure": {"cell": {"a": 7.122, "b": 4.09, "c": 9.969, "beta": 101.52}, "sites": [["Na", "2e", 0.1305, 0.25, 0.1666], ["Ag", "2e", 0.8514, 0.25, 0.4414], ["Pu", "2e", 0.3703, 0.25, 0.8237], ["S", "2e", 0.0147, 0.25, 0.6895], ["S", "2e", 0.5147, 0.25, 0.3125], ["S", "2e", 0.721, 0.25, 0.0093]], "relaxed_in": "r²SCAN", "starting_structure": "a calculated one from the Alexandria database"}, "values": {"mean_charges_e": {"Na": 0.87, "Ag": 0.42, "Pu": 1.94, "S": -1.08}, "charges_of_unlike_sites_e": {"S1": -1.0, "S2": -1.0, "S3": -1.22}, "mean_basin_volumes_Å3": {"Na": 9.5, "Ag": 21.5, "Pu": 19.0, "S": 30.8}}, "ground_state": {"method": "r²SCAN", "program": "our DFT code", "energy_above_hull_meV_per_atom": 21, "magnetic_order": "ferromagnetic", "kind_of_order_is_decided_in_this_method": false}, "notes_on_the_results": {"notes": ["The remaining notes are on the crystal's structure and ground state.", "The ground state's moments on plutonium are the spins alone, without the orbital moments that spin–orbit coupling brings. The real moments on plutonium, and their order, may be quite different, or they may vanish.", "The magnetic order is undecided, since the lowest states are too close to rank with confidence.", "The gap depends on the order: in r²SCAN and on the same k-points, another state, with opposed spins and no net moment, has a gap that is 0.07 eV wider."]}, "run_times": {"this_property": ["Our DFT code, r²SCAN single point with Bader charges (12 atoms, 144 k-points, spin-polarised): 44 s on 16 vCPUs (Intel Xeon)."]}}